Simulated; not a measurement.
{"formula": "ScCo6Ge4Si2", "space_group": "P6/mmm", "property": "electric field gradients and quadrupole couplings", "method": {"name": "r²SCAN", "program": "dft", "known_error": "In our tests on 74 crystals, 83 quadrupole couplings of various elements lay typically 10% from the measured ones, and within 25% four times in five, though small ones can be far off."}, "notes": ["The gradients are for atoms at rest. Vzz is the tensor's principal value of largest size. A coupling is the size of eQVzz/h, for the isotope's tabulated quadrupole moment Q (Stone, IAEA, INDC(NDS)-0833, 2021). A site's number counts its element's sites in the structure's order.", "The remaining notes are on the crystal's structure and ground state.", "r²SCAN puts the magnetic metals Cr, Fe and Co too low in energy beside many of their compounds, so one that has been made can seem unstable, most of all where that element is among its competing phases."], "caution": "Some of these results are doubtful; see the notes after them.", "values": {"sites": {"Sc": {"Vzz_1e21_V_per_m2": -1.99, "asymmetry": 0.0, "Vzz_axis": "along c (towards a neighbouring Ge)", "isotope": "45Sc", "quadrupole_coupling_size_MHz": 10.6, "highest_NQR_line_MHz": 2.27}, "Co": {"Vzz_1e21_V_per_m2": -1.99, "asymmetry": 0.64, "isotope": "59Co", "quadrupole_coupling_size_MHz": 20.2, "highest_NQR_line_MHz": 4.14}, "Ge1": {"Vzz_1e21_V_per_m2": -10.9, "asymmetry": 0.0, "isotope": "73Ge", "quadrupole_coupling_size_MHz": 51.9, "highest_NQR_line_MHz": 8.64}, "Ge2": {"Vzz_1e21_V_per_m2": -10.6, "asymmetry": 0.0, "isotope": "73Ge", "quadrupole_coupling_size_MHz": 50.3, "highest_NQR_line_MHz": 8.38}, "Si": {"Vzz_1e21_V_per_m2": -6.62, "asymmetry": 0.0}}}, "structure": {"cell": {"a": 4.956, "c": 7.597}, "sites": [["Sc", "1a", 0, 0, 0], ["Co", "6i", 0.5, 0, 0.2574], ["Ge", "2c", "1/3", "2/3", 0], ["Ge", "2e", 0, 0, 0.3427], ["Si", "2d", "1/3", "2/3", 0.5]], "relaxed_in": "r²SCAN", "starting_structure": "a calculated one, made by putting other elements into a structure from the Materials Project or the Crystallography Open Database and relaxing it with the learned potential PET-OMat"}, "ground_state": {"method": "r²SCAN", "program": "dft", "energy_above_hull_meV_per_atom": 58, "magnetic_order": "none"}, "notes_on_the_results": {"notes": ["At Co, Ge1, Ge2 and Si, a coarser mesh of k-points may change the gradient by up to a quarter, or by 0.04 × 10²¹ V/m² where it is small."]}, "run_times": {"this_property": ["r²SCAN single point with electric field gradients (13 atoms, 1,521 k-points): 9 s on 16 vCPUs (AMD EPYC).", "r²SCAN single point with electric field gradients (13 atoms, 700 k-points): 23 s on 4 vCPUs (AMD EPYC).", "Together these used 3.9 vCPU-minutes."]}}